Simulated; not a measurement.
{"material": "amorphous SiO₂/largely crystalline HfO₂ with an oxide layer of 75% Ga and 25% Te", "family": "dipole layers between amorphous silica and largely crystalline hafnia", "design": {"dopant": "Te", "codopant": "Ga", "share": 75}, "added_cations_1e14_per_cm2": {"Ga": 5.44, "Te": 1.81}, "method": "Learned potentials made this structure. NEP89 quenched the two films, and PET-MAD relaxed them, and then, with every mass set to 25 u, melted the middle of the stack at 5000 K, held it at 3200 K for 4.5 ps, cooled it to 1400 K in 9 ps and then to 100 K, and relaxed it. r²SCAN at 500 eV (PAW, Γ point, dipole correction) then relaxed it for up to 12 steps, towards 0.12 eV/Å. Atoms tagged 0 stayed where the potentials put them, and those tagged 2 moved as one body. The undoped stacks' and crystalline oxides' values were calculated beforehand in the DFT code, with the same PAW files. A threshold shift is the vacuum step of a blank, which is the same stack with a layer of HfO₂, less this stack's.", "check_against_measurements": "This method missed its check: for six elements, differences between mean shifts were 0.32 V off, where 0.25 was allowed and predicting no change gives 0.44. That supports a large change's direction, and not its size. The other quantities are unchecked. No measured shift was compared for Ga. No measured shift was compared for Te.", "limits": "There is no silicon channel, gate metal or fixed charge, and the layer was put at the interface by hand. The potentials have no explicit long-range electrostatics. PET-MAD's energies favour large dipoles more than r²SCAN's do, so it probably exaggerates differences between layers. The slab's free faces can set its gap. The melt's height is fixed by an assumed volume for each oxide, which the added thickness mostly repeats.", "note": "This is one small glass. Its step scatters from glass to glass by 0.6 to 1.2 V, depending on the layer, so only the mean of many is a prediction. A state's shares are as the DFT code divides it among the atoms, and another division would give other shares.", "zero_of_the_shifts": "The blank only adds HfO₂ to HfO₂, which should shift nothing, yet its vacuum step lies 0.26 ± 0.05 V from that of the stack with no layer, for an unknown cause. So the zero of these shifts is unsure by about that much, and those from the blank were mostly more negative than the measured ones. This layer's mean shift is negative from the blank and positive from the stack with no layer, so the calculation doesn't show which way it moves a threshold.", "threshold_shift_of_all_cells_V": {"mean": -0.071, "standard_error": 0.067, "cells": 128, "mean_from_the_stack_with_no_layer": 0.193}, "r2SCAN": {"vacuum_step_hafnia_less_silica_eV": -0.811, "slab_gap_eV": 3.445, "highest_filled_state_shares": {"O": 0.96, "Si": 0.0, "Hf": 0.04, "Te": 0.0, "Ga": 0.0}, "lowest_empty_state_shares": {"O": 0.44, "Si": 0.04, "Hf": 0.02, "Te": 0.5, "Ga": 0.01}, "threshold_shift_V": -1.574, "largest_force_left_eV_per_angstrom": 0.104, "dopants": {"Ga": {"effective_coordination_number": 3.96, "oxygen_bond_angstrom": 1.866, "share_of_its_oxygens_on_Si": 0.23, "share_of_its_oxygens_on_Hf": 0.82}, "Te": {"effective_coordination_number": 3.07, "oxygen_bond_angstrom": 1.914, "share_of_its_oxygens_on_Si": 0.33, "share_of_its_oxygens_on_Hf": 0.67}}, "Si_O_Si_bridges": 40, "oxygens_on_one_Si": 16, "O_O_bonds": 0}, "structure_from_the_learned_potentials": {"cell_angstrom": [10.5, 10.5, 29.0], "elements": "O Si Si Si O O O Si O O O Si Si O Si O Si Si Si O Si O O Si O O O Si Si O O O O O Si O O Si O O Si O O O O Si O O Si O O O O Si O Si O O O Si Si O O Si O O O O O O O O Hf O O Hf O O O O Hf O O Hf Hf O Hf O O O Hf O Hf O O O O O Hf O Hf O O O Hf O O Hf O O Hf Hf O O Hf O O O O Hf Hf O O O O Hf O Hf O O Hf O O O Hf O O O Hf O Hf O O Hf O O Te O Ga O O O Ga Te O Ga Ga O O O O Ga O O Ga", "tags": "111000111110010001101110010110011100010110000011001010110000011100100001212122111212211222111112212121112212111121222211221111222212112222221121111111111111111111111", "positions_angstrom": [[4.033, 3.399, 12.322], [4.512, 4.482, 11.218], [6.668, 7.038, 9.097], [1.159, 3.825, 5.944], [6.919, 7.622, 5.959], [6.469, 1.469, 6.181], [10.342, 4.186, 9.929], [0.516, 3.753, 11.381], [1.207, 8.56, 16.131], [8.03, 0.092, 13.511], [3.916, 9.113, 10.961], [8.874, 3.632, 6.269], [10.361, 4.846, 8.444], [5.764, 1.542, 13.201], [3.841, 4.795, 5.747], [1.033, 4.197, 7.53], [7.846, 0.888, 6.858], [8.179, 1.418, 9.842], [3.247, 10.283, 10.092], [4.77, 3.497, 5.348], [7.548, 4.483, 10.561], [1.64, 10.18, 10.394], [4.462, 7.544, 12.748], [8.081, 8.376, 6.843], [1.217, 0.791, 8.18], [7.846, 3.026, 9.878], [1.856, 8.238, 7.361], [5.402, 10.483, 16.53], [0.428, 0.013, 9.348], [8.982, 2.022, 6.562], [10.392, 9.069, 8.813], [6.095, 4.685, 11.385], [6.02, 7.655, 10.453], [10.423, 2.619, 12.386], [2.26, 1.358, 7.078], [3.602, 4.779, 7.346], [3.718, 9.927, 8.571], [6.804, 0.532, 12.554], [2.317, 4.683, 5.155], [7.286, 0.841, 11.047], [3.036, 2.225, 11.698], [7.567, 8.204, 8.402], [1.594, 2.268, 5.929], [10.159, 4.002, 5.317], [4.715, 6.122, 5.426], [6.066, 3.047, 6.232], [3.586, 5.803, 11.02], [3.772, 1.2, 10.66], [0.318, 7.854, 7.837], [0.245, 6.421, 8.61], [9.754, 0.94, 9.987], [8.157, 9.908, 6.302], [1.914, 3.057, 10.874], [4.162, 3.597, 8.289], [1.795, 1.922, 15.665], [5.225, 8.433, 11.618], [7.372, 3.883, 5.707], [3.384, 2.216, 7.89], [7.768, 0.681, 8.444], [3.17, 9.232, 7.194], [5.41, 7.195, 6.436], [4.261, 3.775, 9.826], [7.503, 5.705, 9.487], [0.229, 8.616, 14.855], [5.585, 6.609, 7.951], [2.811, 0.039, 6.301], [0.607, 7.364, 13.859], [9.612, 7.793, 6.716], [8.996, 4.578, 7.592], [4.389, 8.449, 6.504], [5.712, 3.369, 7.803], [6.127, 9.494, 12.442], [4.215, 10.445, 23.416], [4.155, 3.855, 15.451], [5.687, 10.446, 22.031], [2.625, 8.441, 17.494], [2.922, 8.702, 23.788], [8.208, 6.944, 21.837], [7.693, 1.847, 16.501], [9.296, 7.609, 18.566], [0.73, 1.428, 13.867], [8.211, 3.445, 21.838], [0.796, 8.795, 20.253], [4.215, 3.445, 23.419], [6.799, 5.198, 22.323], [6.849, 6.528, 18.032], [7.47, 8.806, 14.284], [5.682, 6.946, 22.029], [0.116, 1.695, 23.839], [0.116, 8.696, 23.842], [0.294, 3.441, 19.697], [9.545, 5.188, 19.788], [2.858, 1.396, 17.316], [6.458, 1.833, 20.192], [1.476, 5.218, 20.262], [2.962, 10.446, 21.831], [5.363, 8.694, 23.844], [2.995, 5.767, 13.646], [9.467, 3.445, 23.42], [3.869, 2.337, 18.718], [1.549, 5.2, 22.317], [6.29, 0.056, 17.901], [1.29, 3.139, 17.964], [3.604, 7.028, 16.502], [1.552, 1.697, 22.316], [0.431, 6.948, 22.026], [6.922, 8.529, 19.908], [6.802, 1.695, 22.324], [6.696, 5.138, 20.243], [8.998, 10.404, 18.842], [7.992, 4.884, 18.568], [5.707, 6.852, 19.584], [5.687, 3.446, 22.032], [9.047, 2.818, 19.043], [1.551, 8.698, 22.315], [0.436, 10.447, 22.026], [0.114, 5.197, 23.842], [5.36, 5.197, 23.845], [0.438, 10.013, 14.046], [7.556, 1.612, 18.48], [9.465, 6.946, 23.419], [8.213, 10.439, 21.839], [7.116, 7.088, 13.432], [0.847, 5.12, 12.258], [6.688, 3.934, 14.31], [0.096, 6.931, 19.842], [2.96, 3.448, 21.835], [9.47, 10.443, 23.418], [8.174, 5.198, 23.793], [8.176, 1.698, 23.794], [3.095, 5.427, 15.529], [2.92, 5.202, 23.788], [1.695, 10.453, 18.149], [1.143, 4.905, 15.462], [6.801, 8.696, 22.322], [2.956, 6.955, 21.833], [0.435, 3.448, 22.027], [2.924, 1.698, 23.788], [4.212, 6.948, 23.417], [5.364, 1.695, 23.845], [5.176, 3.358, 19.75], [3.977, 7.85, 19.2], [8.174, 8.695, 23.795], [8.258, 3.418, 15.498], [9.004, 5.113, 14.396], [4.869, 1.417, 15.954], [2.671, 6.929, 12.252], [6.521, 3.497, 18.225], [0.159, 5.582, 13.93], [4.3, 5.244, 19.564], [9.104, 4.436, 16.96], [8.5, 4.787, 11.803], [0.588, 3.357, 16.311], [7.902, 8.833, 18.248], [9.15, 8.506, 15.273], [0.42, 10.457, 19.53], [5.224, 2.685, 14.539], [2.482, 1.444, 12.971], [6.087, 9.42, 15.537], [0.862, 1.61, 20.231], [1.6, 6.946, 18.519], [7.542, 5.35, 13.272], [3.894, 10.016, 17.022], [9.968, 2.541, 15.065], [2.918, 6.382, 19.787]]}, "structure_after_r2SCAN": {"cell_angstrom": [10.5, 10.5, 29.0], "elements": "O Si Si Si O O O Si O O O Si Si O Si O Si Si Si O Si O O Si O O O Si Si O O O O O Si O O Si O O Si O O O O Si O O Si O O O O Si O Si O O O Si Si O O Si O O O O O O O O Hf O O Hf O O O O Hf O O Hf Hf O Hf O O O Hf O Hf O O O O O Hf O Hf O O O Hf O O Hf O O Hf Hf O O Hf O O O O Hf Hf O O O O Hf O Hf O O Hf O O O Hf O O O Hf O Hf O O Hf O O Te O Ga O O O Ga Te O Ga Ga O O O O Ga O O Ga", "tags": "111000111110010001101110010110011100010110000011001010110000011100100001212122111212211222111112212121112212111121222211221111222212112222221121111111111111111111111", "positions_angstrom": [[4.045, 3.31, 12.306], [4.532, 4.41, 11.234], [6.682, 7.017, 9.096], [1.159, 3.825, 5.944], [6.919, 7.622, 5.959], [6.469, 1.469, 6.181], [10.388, 4.165, 9.934], [0.542, 3.643, 11.39], [1.239, 8.356, 16.251], [8.145, -0.057, 13.481], [3.932, 9.066, 10.97], [8.874, 3.632, 6.269], [10.361, 4.846, 8.444], [5.866, 1.403, 13.291], [3.841, 4.795, 5.747], [1.033, 4.197, 7.53], [7.846, 0.888, 6.858], [8.191, 1.395, 9.849], [3.269, 10.241, 10.102], [4.77, 3.497, 5.348], [7.561, 4.447, 10.574], [1.659, 10.159, 10.389], [4.496, 7.522, 12.793], [8.081, 8.376, 6.843], [1.217, 0.791, 8.18], [7.865, 3.001, 9.864], [1.856, 8.238, 7.361], [5.473, 10.201, 16.583], [0.445, 0.006, 9.35], [8.982, 2.022, 6.562], [10.392, 9.069, 8.813], [6.112, 4.597, 11.384], [6.024, 7.608, 10.456], [10.479, 2.498, 12.416], [2.26, 1.358, 7.078], [3.602, 4.779, 7.346], [3.718, 9.927, 8.571], [6.893, 0.423, 12.574], [2.317, 4.683, 5.155], [7.322, 0.807, 11.068], [3.062, 2.14, 11.693], [7.567, 8.204, 8.402], [1.594, 2.268, 5.929], [10.159, 4.002, 5.317], [4.715, 6.122, 5.426], [6.066, 3.047, 6.232], [3.631, 5.756, 11.083], [3.835, 1.146, 10.652], [0.318, 7.854, 7.837], [0.245, 6.421, 8.61], [9.766, 0.924, 9.987], [8.157, 9.908, 6.302], [1.921, 2.93, 10.854], [4.162, 3.597, 8.289], [1.926, 1.633, 15.678], [5.236, 8.384, 11.627], [7.372, 3.883, 5.707], [3.384, 2.216, 7.89], [7.768, 0.681, 8.444], [3.17, 9.232, 7.194], [5.41, 7.195, 6.436], [4.238, 3.771, 9.821], [7.517, 5.688, 9.51], [0.331, 8.427, 14.927], [5.585, 6.609, 7.951], [2.811, 0.039, 6.301], [0.757, 7.153, 13.973], [9.612, 7.793, 6.716], [8.996, 4.578, 7.592], [4.389, 8.449, 6.504], [5.712, 3.369, 7.803], [6.2, 9.398, 12.433], [4.331, 10.091, 23.488], [4.292, 3.643, 15.544], [5.803, 10.092, 22.103], [2.674, 8.175, 17.6], [3.038, 8.349, 23.86], [8.324, 6.59, 21.908], [7.736, 1.668, 16.518], [9.338, 7.264, 18.688], [0.812, 1.226, 13.875], [8.327, 3.091, 21.909], [0.898, 8.453, 20.301], [4.331, 3.092, 23.49], [6.915, 4.844, 22.394], [6.899, 6.202, 18.134], [7.563, 8.652, 14.273], [5.798, 6.593, 22.1], [0.232, 1.341, 23.911], [0.232, 8.343, 23.913], [0.374, 3.106, 19.762], [9.63, 4.842, 19.883], [2.952, 1.098, 17.384], [6.572, 1.493, 20.244], [1.574, 4.868, 20.32], [3.078, 10.092, 21.902], [5.479, 8.34, 23.916], [3.138, 5.64, 13.698], [9.583, 3.091, 23.491], [3.96, 2.008, 18.794], [1.665, 4.846, 22.388], [6.385, -0.237, 17.932], [1.379, 2.824, 18.02], [3.663, 6.822, 16.542], [1.668, 1.344, 22.387], [0.547, 6.595, 22.098], [7.0, 8.215, 19.985], [6.918, 1.342, 22.396], [6.772, 4.805, 20.331], [9.076, 10.078, 18.893], [8.062, 4.568, 18.663], [5.779, 6.524, 19.692], [5.803, 3.093, 22.103], [9.142, 2.509, 19.046], [1.667, 8.344, 22.386], [0.552, 10.093, 22.097], [0.23, 4.843, 23.913], [5.476, 4.843, 23.916], [0.594, 9.798, 14.083], [7.632, 1.324, 18.499], [9.581, 6.592, 23.49], [8.329, 10.086, 21.91], [7.198, 6.918, 13.481], [0.932, 4.975, 12.301], [6.81, 3.759, 14.39], [0.181, 6.582, 19.918], [3.076, 3.094, 21.906], [9.586, 10.09, 23.489], [8.29, 4.844, 23.864], [8.292, 1.344, 23.865], [3.232, 5.214, 15.568], [3.036, 4.848, 23.859], [1.796, 10.163, 18.249], [1.292, 4.646, 15.499], [6.917, 8.342, 22.393], [3.072, 6.601, 21.904], [0.551, 3.094, 22.098], [3.04, 1.345, 23.859], [4.328, 6.594, 23.488], [5.48, 1.342, 23.916], [5.266, 3.014, 19.853], [4.042, 7.507, 19.264], [8.29, 8.341, 23.866], [8.397, 3.23, 15.551], [9.133, 4.919, 14.434], [4.936, 1.15, 16.04], [2.739, 6.83, 12.354], [6.579, 3.184, 18.32], [0.295, 5.372, 14.002], [4.393, 4.899, 19.622], [9.153, 4.261, 17.026], [8.531, 4.696, 11.815], [0.787, 3.069, 16.332], [7.979, 8.508, 18.339], [9.234, 8.34, 15.259], [0.497, 10.122, 19.615], [5.402, 2.464, 14.714], [2.529, 1.305, 12.942], [6.182, 9.199, 15.549], [0.928, 1.276, 20.3], [1.661, 6.602, 18.555], [7.649, 5.183, 13.354], [3.976, 9.714, 17.08], [10.093, 2.322, 15.125], [2.993, 6.019, 19.792]]}, "run_times": ["melt and quench of 2 cells with the learned potential PET-MAD, 64 runs (165 atoms): 2,039 to 6,008 s each on 4 vCPUs (AMD EPYC, Intel Xeon).", "r²SCAN relaxation, 128 runs (165 atoms): 120 to 684 s each on 16 vCPUs (AMD EPYC, Intel Xeon).", "HSE06 single point, 4 runs (165 atoms): 611 to 783 s each on 16 vCPUs (AMD EPYC)."]}